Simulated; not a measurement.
{"formula": "Ag2HgGeS4", "space_group": "I-42m", "property": "refractive index and optical absorption", "method": {"name": "r²SCAN by independent particles, moved to HSE06's gap, without excitons, local fields, phonons or spin–orbit coupling", "program": "dft", "known_error": "In our tests on 54 crystals with direct gaps over 1.2 eV, it missed the refractive index measured below the gap by 3% on average, while Abbe numbers were about a quarter too high, and absorption near the edge was often only half the measured."}, "notes": ["The onsets share the error of HSE06's gap. In our tests on 80 compounds of Cu or Ag, HSE06 missed the measured gap by 0.35 eV on average, and was usually too narrow.", "The remaining notes are on the crystal's structure and ground state.", "r²SCAN puts Cu's and Ag's filled d levels too high, so such a compound's gap is typically 0.6 to 1.1 eV too narrow, and can close."], "caution": "Some of these results are doubtful; see the notes after them.", "structure": {"cell": {"a": 5.627, "c": 11.701}, "sites": [["Ag", "4d", 0, 0.5, 0.25], ["Hg", "2a", 0, 0, 0], ["Ge", "2b", 0, 0, 0.5], ["S", "8i", 0.2232, 0.2232, 0.3837]], "relaxed_in": "r²SCAN", "starting_structure": "a calculated one from the Alexandria database"}, "values": {"refractive_index_at_long_wavelengths": 2.65, "electronic_permittivity": 7.04, "refractive_index_at_589_nm": 2.83, "refractive_index_at_589_nm_by_polarisation": {"across c": 2.79, "along c": 2.92}, "birefringence_at_long_wavelengths": 0.013, "birefringence_at_589_nm": 0.136, "abbe_number": null, "onset_of_direct_absorption_at_1_per_μm_eV": 1.25, "onset_above_band_gap_eV": 0.03, "onset_of_direct_absorption_at_10_per_μm_eV": 2.55, "direct_absorption_at_589_nm_per_μm": 6.4, "efficiency_of_an_ideal_solar_cell_0.5_μm_thick_by_direct_absorption_percent": 31.5}, "ground_state": {"method": "r²SCAN", "program": "dft", "energy_above_hull_meV_per_atom": 11, "magnetic_order": "none"}, "notes_on_the_results": {"notes": ["Every transition is moved up by 0.68 eV, which makes the least direct gap 1.23 eV, as in HSE06. That is also its band gap.", "The transition across r²SCAN's least direct gap, at Γ, is allowed: its Kane energy 2|p|²/m is 2.86 eV, as a mean over polarisations (4.3 across c and 0.00 along c). That is summed over the 2 transitions within about 0.03 eV of the lowest.", "Some polarisation reaches 1 per μm at 1.24 eV, and at 1.55 eV all of them do, a spread of 0.31 eV. By axis, it is first reached at 1.24 eV across c and 1.55 eV along c.", "Up to 8 eV, the mean ε₂, smoothed, has peaks of 4.3 at 3.5 eV, 6.9 at 4.9 eV, 7.0 at 5.9 eV and 7.3 at 7.5 eV.", "Light of 589 nm lies above the direct gap, so the index there is the real part of a complex one, which we haven't tested and which can change fast with the wavelength. The mean index rises by 0.1240 from 656 to 486 nm, for an Abbe number of 14.8, which doesn't count, since the crystal absorbs at or near those wavelengths.", "Sunlight (AM1.5G) offers 38.6 mA/cm² above the band gap of 1.23 eV, of which a film 500 nm thick on a mirror, with no reflection at its front, absorbs 36.7. With only the radiative loss of a perfect absorber with that gap, a film's efficiency would be 31.5%. That is as uncertain as the absorption near the edge.", "The shift exceeds the gap that it corrects, so the strength of the absorption near the edge is uncertain. If p, d or f levels of Hg form a band edge, spin–orbit coupling mixes them, which can shrink the spread between polarisations.", "The remaining notes are on the crystal's structure and ground state.", "The crystal lies 11 meV per atom above another structure of this formula, one from the Materials Project in space group Pc."]}, "run_times": {"this_property": ["HSE06 single point with band energies (8 atoms, 75 k-points, bands at 3 k-points): 23 s on 16 vCPUs (AMD EPYC).", "r²SCAN single point with independent-particle optics, 2 runs (8 atoms, 200 k-points): 16 s (1 k-point for the optics, 13 empty bands) and 3.0 min (35 empty bands) on 4 vCPUs (AMD EPYC).", "Together these used 19 vCPU-minutes."]}}